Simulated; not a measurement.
{"formula": "Li2TlCrBr6", "space_group": "R3", "property": "magnetic ground state among collinear orders", "method": {"name": "r²SCAN+U+rVV10 (U = 1 eV on Cr)", "program": "dft", "known_error": "On oxides and halides with a U in our tests, it told rightly whether a magnet has a net moment or is an antiferromagnet in 158 of 184, missed measured ordered moments by 0.3 μB on average, and gave an order to 10 of 11 that really have none. Its competing phases and elements may have used any of our builds. Put on one zero, their energies agreed within 0.13 meV per atom in nine of ten, but about one magnetic run in fifty ended in another state."}, "notes": ["The moments are spins alone, and a site's is that within a sphere whose radius is about 0.4 of its atom's shortest bond.", "A label such as Br1 counts that element's sites, in the structure's order.", "The values with spin–orbit coupling rest on a further run, with no atom moved and the spins started along c. All the others leave it out.", "In our tests on five chlorides and bromides, the gap in r²SCAN with a U was up to 1.5 eV too narrow."], "caution": "Some of these results are doubtful; see the notes after them.", "values": {"magnetic_order": "ferromagnetic", "kind_of_order_is_decided_in_this_method": false, "net_moment_μB_per_formula_unit": 3.0, "magnetisation_T": 0.13, "site_moments_μB": {"Cr": 2.92, "Br1": -0.04}, "with_spin_orbit": {"sizes_of_spin_moments_μB": {"Cr": 2.93}, "net_spin_moment_μB_per_formula_unit": 3.0}, "without_it_on_the_same_k_points": {"sizes_of_spin_moments_μB": {"Cr": 2.92}, "net_spin_moment_μB_per_formula_unit": 3.0}, "list_of_orders": [{"order": "parallel spins", "energy_meV_per_magnetic_atom": 0}, {"order": "spins opposed in 2/3 of the Cr–Cr pairs at 6.90 Å and 2/3 at 7.56 Å", "energy_meV_per_magnetic_atom": 0.2}, {"order": "spins opposed in 2/3 of the Cr–Cr pairs at 6.90 Å and 1/3 at 7.56 Å", "energy_meV_per_magnetic_atom": 0.4}, {"order": "spins opposed in none of the Cr–Cr pairs at 6.90 Å and all at 7.56 Å", "energy_meV_per_magnetic_atom": 0.5}]}, "structure": {"cell": {"a": 6.901, "c": 19.283}, "sites": [["Li", "3a", 0, 0, 0], ["Li", "3a", 0, 0, 0.4771], ["Tl", "3a", 0, 0, 0.1888], ["Cr", "3a", 0, 0, 0.6668], ["Br", "9b", 0.0163, 0.5965, 0.254], ["Br", "9b", 0.0318, 0.349, 0.4057]], "relaxed_in": "r²SCAN+U+rVV10 (U = 1 eV on Cr)", "starting_structure": "a calculated one from the Alexandria database"}, "ground_state": {"method": "r²SCAN+U+rVV10", "program": "dft", "energy_above_hull_meV_per_atom": 69}, "notes_on_the_results": {"notes": ["By their coarse meshes of k-points, the list's energies can be several meV off.", "The lowest orders that were compared lie within 1 meV per magnetic atom of each other, so in this method the crystal would order only below about 10 K, if at all, unless other pairs of spins couple more strongly.", "Started from a learned potential's guess instead, DFT relaxes the crystal into another form, with space group R-3 and 28.52 Å³ per atom, which is 35 meV per atom lower, and which the energy above the hull doesn't count. That form is ferromagnetic, with moments of up to 2.92 μB within atomic spheres.", "The magnetic order is undecided, since the lowest states are too close to rank with confidence. One of them has opposed spins and no net moment, and the values are for another.", "This is the lowest state found from five collinear starts. The list's distances and energies, per Cr, are from rougher runs with fewer k-points, on the structure relaxed from parallel spins. With the full k-points, and relaxed only where that promised a gain, the best other state lies 0.2 meV per Cr higher. The gap depends on the order: in r²SCAN+U+rVV10 and on the same k-points, another state, with opposed spins and no net moment, has a gap that is 0.07 eV wider. In the rougher runs, an opposed order at +0.4 meV per Cr has a gap in r²SCAN+U+rVV10 that is 0.14 eV wider than parallel spins'. The list leaves out the state without moments, which lies at +3381."]}}